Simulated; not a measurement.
{"formula": "Ba2CaUO6", "space_group": "P2_1/c", "property": "phonon spectrum", "method": {"name": "harmonic phonons by finite displacements in r²SCAN", "program": "The DFT code for the forces and phonopy 4.13 for the interpolation, with our own scripts for the force constants and sums", "known_error": "In our tests of r²SCAN on insulators without moments, the highest optical frequency at Γ, without any longitudinal shift, was typically 1.3% from the measured one (91 crystals) and the entropy at 298 K 1.2% (62), with nine in ten within about 6 and 4%, but one soft polar mode was 30% too low."}, "notes": ["The force constants are from frozen waves at 8 distinct wavevectors, on a superlattice that is at least 12 Å across.", "The LO–TO splitting is from Born charges and ε∞ found by perturbation theory with r²SCAN.", "The sums over the modes are given whether or not the crystal survives to each temperature, and leave out anharmonicity and thermal expansion.", "An instability between the calculated wavevectors could be missed, as could a weak one to a uniform strain.", "The Debye temperature is that of a Debye spectrum with the same mean frequency, and can lie far from the usual one, which rests on the sound waves.", "The dispersion's lines are in the reciprocal axes of the conventional cell, and run from Γ up to the wave that doubles the primitive cell. A point with * is interpolated, which is least sure for the lowest branches, and can make a real mode imaginary. At ζ = 0 the longitudinal modes have their shift for that direction.", "Wavevectors q are in the reciprocal axes of the conventional cell.", "The vibrations are calculated without spin–orbit coupling, which can shift them with such heavy atoms.", "The remaining notes are on the crystal's structure and ground state.", "Where empty 5f levels set the gap, that in r²SCAN can be far narrower than a hybrid functional's, and we haven't tested it against measurement.", "With spin–orbit coupling a gap in r²SCAN is usually too narrow, so it needn't be nearer the real one than the gap without."], "structure": {"cell": {"a": 6.17, "b": 6.131, "c": 10.623, "beta": 125.37}, "sites": [["Ba", "4e", 0.2552, 0.0179, 0.7496], ["Ca", "2a", 0, 0, 0], ["U", "2d", 0.5, 0, 0.5], ["O", "4e", 0.1937, 0.012, 0.2649], ["O", "4e", 0.2792, 0.7141, 0.0367], ["O", "4e", 0.3271, 0.2402, 0.0396]], "relaxed_in": "r²SCAN", "starting_structure": "a calculated one from the Materials Project"}, "values": {"has_imaginary_modes": false, "highest_frequency_cm-1": 731, "optical_frequencies_at_gamma_cm-1": [45, 67, 75, 77, 79, 84, 87, 87, 95, 96, 100, 102, 108, 110, 111, 119, 122, 124, 162, 197, 197, 203, 215, 216, 216, 236, 238, 239, 244, 248, 250, 258, 268, 274, 283, 287, 292, 295, 298, 313, 315, 326, 337, 349, 378, 421, 425, 429, 516, 517, 519, 528, 528, 555, 584, 723, 731], "frequencies_at_zone_boundary_cm-1": {"q = (0, 0, 1/2)": [40, 40, 50, 50, 74, 74, 77, 77, 84, 84, 87, 87, 94, 94, 113, 113, 120, 120, 121, 121, 137, 137, 194, 194, 211, 211, 227, 227, 230, 230, 244, 244, 255, 255, 262, 262, 274, 274, 294, 294, 304, 304, 326, 326, 346, 346, 357, 357, 425, 425, 461, 461, 518, 518, 531, 531, 638, 638, 727, 727], "q = (1/2, 0, 1/2)": [55, 55, 64, 64, 75, 75, 78, 78, 83, 83, 90, 90, 104, 104, 109, 109, 113, 113, 130, 130, 134, 134, 183, 183, 206, 206, 227, 227, 234, 234, 237, 237, 255, 255, 266, 266, 279, 279, 286, 286, 296, 296, 311, 311, 365, 365, 373, 373, 437, 437, 457, 457, 512, 512, 528, 528, 649, 649, 724, 724], "q = (1/2, 0, 0)": [56, 61, 64, 66, 68, 70, 75, 77, 82, 84, 84, 88, 105, 105, 108, 108, 117, 123, 125, 135, 136, 138, 182, 182, 195, 199, 228, 230, 235, 240, 244, 253, 256, 257, 258, 260, 278, 278, 279, 285, 291, 297, 309, 316, 355, 356, 389, 392, 437, 439, 446, 449, 508, 514, 514, 518, 658, 662, 724, 724], "q = (0, 1/2, 0)": [59, 59, 61, 61, 75, 75, 80, 80, 82, 82, 94, 94, 104, 104, 123, 123, 126, 126, 131, 131, 134, 134, 191, 191, 222, 222, 229, 229, 232, 232, 247, 247, 253, 253, 261, 261, 266, 266, 294, 294, 304, 304, 320, 320, 342, 342, 363, 363, 444, 444, 450, 450, 516, 516, 528, 528, 648, 648, 723, 723], "q = (0, 1/2, 1/2)": [59, 59, 61, 61, 67, 67, 75, 75, 85, 85, 92, 92, 116, 116, 118, 118, 128, 128, 134, 134, 134, 134, 187, 187, 222, 222, 228, 228, 238, 238, 241, 241, 252, 252, 259, 259, 272, 272, 298, 298, 300, 300, 317, 317, 337, 337, 379, 379, 437, 437, 450, 450, 510, 510, 517, 517, 660, 660, 723, 723], "q = (1/2, 1/2, 1/2)": [64, 64, 68, 68, 70, 70, 79, 79, 81, 81, 96, 96, 103, 103, 106, 106, 121, 121, 130, 130, 169, 169, 203, 203, 205, 205, 209, 209, 222, 222, 238, 238, 263, 263, 270, 270, 277, 277, 289, 289, 293, 293, 302, 302, 357, 357, 375, 375, 429, 429, 520, 520, 522, 522, 554, 554, 588, 588, 722, 722], "q = (1/2, 1/2, 0)": [69, 69, 71, 71, 73, 73, 77, 77, 79, 79, 86, 86, 110, 110, 114, 114, 125, 125, 128, 128, 158, 158, 192, 192, 207, 207, 222, 222, 225, 225, 241, 241, 267, 267, 271, 271, 275, 275, 283, 283, 296, 296, 301, 301, 364, 364, 366, 366, 437, 437, 482, 482, 534, 534, 542, 542, 617, 617, 721, 721]}, "dispersion_cm-1": {"(ζ, 0, 0)": {"ζ = 0": [0, 0, 0, 45, 67, 75, 77, 79, 85, 87, 87, 96, 96, 100, 102, 110, 110, 111, 122, 124, 140, 162, 197, 197, 203, 215, 216, 216, 237, 238, 242, 246, 250, 257, 258, 268, 275, 283, 289, 295, 295, 313, 315, 326, 337, 348, 349, 378, 421, 425, 429, 517, 517, 525, 528, 555, 584, 656, 723, 731], "ζ = 1/4*": [33, 39, 56, 67, 72, 76, 76, 80, 83, 85, 88, 89, 98, 101, 107, 113, 117, 118, 124, 125, 130, 131, 189, 196, 205, 207, 218, 229, 235, 239, 243, 248, 249, 259, 261, 266, 273, 276, 285, 289, 292, 306, 315, 319, 346, 359, 374, 374, 429, 433, 434, 485, 513, 516, 524, 527, 635, 657, 724, 728], "ζ = 1/2": [56, 61, 64, 66, 68, 70, 75, 77, 82, 84, 84, 88, 105, 105, 108, 108, 117, 123, 125, 135, 136, 138, 182, 182, 195, 199, 228, 230, 235, 240, 244, 253, 256, 257, 258, 260, 278, 278, 279, 285, 291, 297, 309, 316, 355, 356, 389, 392, 437, 439, 446, 449, 508, 514, 514, 518, 658, 662, 724, 724]}, "(0, ζ, 0)": {"ζ = 0": [0, 0, 0, 45, 67, 75, 77, 79, 85, 87, 87, 95, 96, 102, 108, 110, 111, 119, 122, 124, 133, 162, 197, 197, 204, 215, 216, 218, 236, 239, 239, 244, 248, 251, 268, 273, 283, 287, 292, 295, 298, 313, 315, 320, 326, 337, 351, 378, 421, 425, 429, 516, 519, 527, 528, 555, 584, 652, 723, 731], "ζ = 1/4*": [34, 36, 53, 67, 68, 68, 81, 82, 84, 89, 91, 92, 101, 109, 111, 111, 120, 122, 124, 126, 131, 148, 193, 197, 214, 216, 220, 226, 234, 238, 241, 246, 248, 253, 266, 269, 270, 277, 290, 297, 306, 306, 315, 330, 331, 336, 355, 372, 427, 434, 437, 485, 520, 521, 522, 545, 618, 653, 721, 729], "ζ = 1/2": [59, 59, 61, 61, 75, 75, 80, 80, 82, 82, 94, 94, 104, 104, 123, 123, 126, 126, 131, 131, 134, 134, 191, 191, 222, 222, 229, 229, 232, 232, 247, 247, 253, 253, 261, 261, 266, 266, 294, 294, 304, 304, 320, 320, 342, 342, 363, 363, 444, 444, 450, 450, 516, 516, 528, 528, 648, 648, 723, 723]}, "(0, 0, ζ)": {"ζ = 0": [0, 0, 0, 45, 67, 75, 77, 79, 85, 87, 87, 96, 96, 100, 102, 110, 111, 119, 122, 124, 135, 162, 197, 197, 203, 215, 216, 216, 236, 238, 244, 248, 250, 258, 261, 268, 275, 283, 289, 295, 297, 313, 315, 326, 337, 337, 349, 378, 421, 425, 429, 517, 518, 528, 528, 555, 584, 652, 723, 731], "ζ = 1/4*": [24, 26, 43, 48, 65, 75, 76, 80, 83, 83, 87, 93, 96, 100, 104, 107, 117, 117, 123, 131, 136, 146, 196, 200, 205, 207, 219, 225, 235, 239, 241, 246, 251, 259, 260, 265, 273, 279, 294, 294, 297, 312, 318, 332, 337, 342, 349, 372, 423, 428, 432, 507, 518, 519, 529, 534, 613, 650, 724, 730], "ζ = 1/2": [40, 40, 50, 50, 74, 74, 77, 77, 84, 84, 87, 87, 94, 94, 113, 113, 120, 120, 121, 121, 137, 137, 194, 194, 211, 211, 227, 227, 230, 230, 244, 244, 255, 255, 262, 262, 274, 274, 294, 294, 304, 304, 326, 326, 346, 346, 357, 357, 425, 425, 461, 461, 518, 518, 531, 531, 638, 638, 727, 727]}}, "density_of_states": {"bin_width_cm-1": 40, "percent_of_modes": [1, 13, 15, 9, 3, 10, 13, 10, 3, 4, 3, 2, 3, 4, 0, 2, 2, 0, 3]}, "mean_frequency_cm-1": 263, "mean_frequency_by_element_cm-1": {"Ba": 94, "Ca": 244, "U": 170, "O": 337}, "debye_temperature_of_the_mean_frequency_K": 504, "widest_gap_cm-1": 58, "branch_groups": [{"branches": 22, "range_cm-1": [0, 169], "kinetic_energy_percent": {"Ba": 52, "O": 26, "U": 20}}, {"branches": 26, "range_cm-1": [181, 392], "kinetic_energy_percent": {"O": 72, "Ca": 21}}, {"branches": 8, "range_cm-1": [421, 555], "kinetic_energy_percent": {"O": 95}}, {"branches": 2, "range_cm-1": [584, 662], "kinetic_energy_percent": {"O": 93}}, {"branches": 2, "range_cm-1": [720, 731], "kinetic_energy_percent": {"O": 99}}], "zero_point_energy_meV_per_atom": 48.8, "vibrational_free_energy_meV_per_atom": {"50 K": 48, "100 K": 45, "200 K": 31, "298 K": 7, "600 K": -105, "1000 K": -311}, "vibrational_entropy_J_per_K_mol_atoms": {"50 K": 2.9, "100 K": 8.8, "200 K": 19.2, "298 K": 27.1, "600 K": 43.0, "1000 K": 55.4}, "isochoric_heat_capacity_J_per_K_mol_atoms": {"50 K": 5.6, "100 K": 11.6, "200 K": 18.3, "298 K": 21.2, "600 K": 23.8, "1000 K": 24.5}, "isochoric_specific_heat_at_298_K_J_per_g_K": 0.327, "mean_on_site_force_constant_N_per_m": {"Ba": 89, "Ca": 150, "U": 665, "O": 135}, "rms_displacement_along_one_axis_at_298_K_Å": {"Ba": 0.095, "Ca": 0.075, "U": 0.061, "O": 0.114}, "rms_displacement_along_one_axis_at_0_K_Å": {"Ba": 0.039, "Ca": 0.044, "U": 0.025, "O": 0.066}, "rms_displacement_by_axis_at_298_K_Å": {"Ba": {"a": 0.09, "b": 0.1, "c": 0.094}, "Ca": {"a": 0.074, "b": 0.074, "c": 0.077}, "U": {"a": 0.06, "b": 0.061, "c": 0.062}, "O": {"a": 0.109, "b": 0.12, "c": 0.112}}}, "ground_state": {"method": "r²SCAN", "program": "dft", "energy_above_hull_meV_per_atom": 0, "magnetic_order": "none"}, "notes_on_the_results": {"notes": ["The optical frequencies at Γ are without the shift of the longitudinal modes, which takes none above the highest.", "The zone's boundary is listed only where a wave doubles the cell. The softest mode there has 56% of its kinetic energy on Ba, 24% on O and 18% on U, and moves the atoms mostly along b. O moves furthest."]}, "run_times": {"this_property": ["r²SCAN single point (20 atoms, 64 k-points): 25 s on 4 vCPUs (AMD EPYC).", "r²SCAN single point, 144 runs: from 8 s (20 atoms, 64 k-points) to 33 s (40 atoms, 32 k-points) on 16 vCPUs (AMD EPYC), summing to 52 min.", "r²SCAN DFPT permittivity and Born charges with their ground state (20 atoms, 54 k-points, 96-point k-mesh for the field's response in a reduced basis): 2.0 min on 16 vCPUs (Intel Xeon 6975P-C).", "phonopy, phonon spectrum and thermal properties from given force constants (20 atoms): 5 s on 4 vCPUs (AMD EPYC).", "phonopy, phonon density of states from given force constants (20 atoms): 2 s on 4 vCPUs (AMD EPYC).", "phonopy, phonon dispersion from given force constants (20 atoms): 1 s on 4 vCPUs (AMD EPYC).", "Together these used 15 vCPU-hours."]}}